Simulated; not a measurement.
{"property": "XPS core-level shifts at a defect", "host": "α-Al₂O₃", "formula": "Al2O3", "space_group": "R-3c", "defect": "an interstitial O next to an interstitial O", "symbol": "O_i–O_i(-2)", "charge": -2, "series": ["Core-level shifts of the host's atoms around native defects in α-Al₂O₃"], "method": "Every value is calculated by DFT, and not measured, in the plane-wave PAW program VASP 6.6.1. The cell has 190 sites, on a lattice from r²SCAN in our DFT code, with one mean-value k-point, a cutoff of 410 eV and the PAW files Al_GW and O. The start is the lowest state of this charge in an earlier search of many sites, shapes and spins, in r²SCAN and HSE06. Its relaxation is in the meta-GGA r²SCAN, as a closed shell. That state's bonds, charges and core levels are used to choose at most three atoms, within 5.5 Å of the defect. On that structure, r²SCAN, the screened hybrid HSE06 and the GGA PBEsol give each one's binding energy as the difference of two total energies (ΔSCF), without and with a whole core hole. Its electron leaves the cell, the valence electrons relax, and the atoms and the other core electrons are held. The hole has no spin, and there is no spin–orbit coupling. Such an energy holds a constant of the PAW file, so only its shift is given, from a reference in the same supercell. Our own code aligns each cell with the perfect one by its far atoms' core levels, and takes out the potential of a charged defect's images, as Kumagai and Oba's point charges (Phys. Rev. B 89, 195205) in the crystal's calculated static permittivity. Bader charges are from critic2, with the smooth valence density summed in the whole density's basins, so they can differ from all-electron ones. The warm-ups start from neutral atoms' density, which in a charged cell draws a harmless warning from VASP's mixer (BRMIX).", "definitions": "A positive shift is to a higher binding energy. It's that between two peaks of one sample, with one Fermi level, in the limit of few defects. A defect that moves the Fermi level also moves all the peaks together, which isn't counted. A charged defect's own potential is counted, with no screening by free carriers or by a nearby defect of the other sign. The initial-state part is from the Kohn–Sham core level in the ground state, and the screening part is the rest, which is negative where the electrons screen the hole better than at the reference. The final state is the one that an SCF with a closed shell reached, and there are no satellites, widths or intensities. Few atoms lie beside a dilute defect, so a shift doesn't show that its peak could be seen. A small v is a vacancy.", "lab_check": "This method missed its lab check, whose mark was a mean miss of 25%. On 36 shifts of a host's atom with one or two known bonds changed, r²SCAN's mean miss was 0.63 eV, or 56% of the measured shifts' mean size (59% in HSE06 and 52% in PBEsol). Of the 34 that were measured at 0.3 eV or more, it gave 33 the right sign and 1 almost no shift, but it gave the smaller shift of Si–H in silicon the wrong sign. All are lines of O, C, Si, Ge or As, so no metal's line was checked, and none was measured at a lone defect in a bulk crystal. They are of the same bond at a surface, at an interface or in a film, where its strain, screening and charge differ. Our shift was too large in 13 of the 14 where our defect was charged (mostly O–H), and too small in 15 of the 22 where it was neutral. On 6 shifts between two forms of a guest, mostly in heavily doped or implanted samples, r²SCAN's mean miss was 2.55 eV (89%), with every sign right. Most of that miss is from two shifts in SiO₂ between forms of opposite charge, which it made about 2.5 times too large.", "known_error": "In our tests in r²SCAN, a cell about twice as large moved 35 shifts at 16 charged defects by a mean 0.02 eV (1.5% of their mean size) and at most 0.08, and 12 shifts at 6 neutral ones by a mean 0.04 eV (6%) and at most 0.15, at a deep defect in silicon. A cutoff of 600 eV with harder PAW files for the light elements moved 20 shifts by a mean 0.01 eV (0.7%). Like atoms' core levels in the perfect cells differ by up to 0.04 eV, and mostly by under 0.01, so a shift of under 0.1 eV means little. Searching 61 defects again, with three times the random moves, found a lower state at 7 of their 183 stable charges (4%).", "notes": ["In our tests on a few gas molecules, the frozen core of this PAW file for Al put two Al 2p shifts a mean 0.15 eV (12%) off all-electron ΔSCF's in PySCF."], "lines": [{"line": "O 1s", "atom": "O3", "which": "part of the defect itself, on no site of O's own or sharing one", "neighbours_in_r²SCAN": "1 O at 1.42 Å and 2 Al at 1.81 Å", "Bader_charge_in_r²SCAN_e": -0.92, "against": "the line of O in the perfect crystal", "shift_eV": {"r²SCAN": 1.15, "HSE06": 1.4, "PBEsol": 1.06}, "agreement_between_methods": "The three methods agree on the sign. They span 0.34 eV, or 28% of their mean size.", "parts_in_r²SCAN_eV": {"initial_state": 1.31, "screening": -0.16}, "alignment_and_images_included_in_r²SCAN_eV": -0.51, "reference_sites_in_r²SCAN": [{"neighbours": "4 Al at 1.86 to 1.97 Å", "Bader_charge_e": -1.67}]}, {"line": "Al 2p", "atom": "Al8", "which": "the Al whose bonds the defect changes most, or one of several such, which is on or near a site of its own, 1.8 Å from the nearest part of the defect", "neighbours_in_r²SCAN": "5 O at 1.79 to 1.88 Å", "Bader_charge_in_r²SCAN_e": 2.49, "against": "the line of Al in the perfect crystal", "shift_eV": {"r²SCAN": -0.79, "HSE06": -0.75, "PBEsol": -0.78}, "agreement_between_methods": "The three methods agree on the sign. They span 0.04 eV, or 5% of their mean size.", "parts_in_r²SCAN_eV": {"initial_state": -0.77, "screening": -0.02}, "alignment_and_images_included_in_r²SCAN_eV": -0.5, "reference_sites_in_r²SCAN": [{"neighbours": "6 O at 1.86 to 1.97 Å", "Bader_charge_e": 2.51}]}, {"line": "O 1s", "atom": "O2", "which": "of the O at and around the defect, the one with the largest initial-state shift, which is part of the defect itself, on no site of O's own or sharing one", "neighbours_in_r²SCAN": "4 Al at 1.86 to 1.91 Å and 5 O at 2.22 to 2.39 Å", "Bader_charge_in_r²SCAN_e": -1.65, "against": "the line of O in the perfect crystal", "shift_eV": {"r²SCAN": -2.09, "HSE06": -2.06, "PBEsol": -2.0}, "agreement_between_methods": "The three methods agree on the sign. They span 0.09 eV, or 4% of their mean size.", "parts_in_r²SCAN_eV": {"initial_state": -2.13, "screening": 0.04}, "alignment_and_images_included_in_r²SCAN_eV": -0.51, "reference_sites_in_r²SCAN": [{"neighbours": "4 Al at 1.86 to 1.97 Å", "Bader_charge_e": -1.67}]}], "structure_in_r²SCAN": {"shape": "One O lies between the sites, with 4 Al at 1.83 to 2.07 Å and 3 O at 2.22 to 2.31 Å. One O lies between the sites, with 4 Al at 1.86 to 1.91 Å and 5 O at 2.22 to 2.39 Å. One O lies 0.81 Å from a 4-fold site of O, with 1 O at 1.42 Å and 2 Al at 1.81 Å. A 4-fold site of O is empty, 1.07 Å from the O, 1.28 Å from the O and 1.72 Å from the O. Of the host's other atoms, these have drawn apart: Al–O from 1.97 to 2.59 Å and Al–O from 1.97 to 2.78 Å.", "largest_force_eV_per_Å": 0.03, "triplet_above_the_closed_shell_at_this_structure_and_k_point_eV": 4.86, "nearest_and_most_shifted_atoms": {"columns": "atom, x, y and z (Å from the defect's middle), Bader charge (e), and initial-state shift (eV; Al 2p and O 1s) from its own site in the perfect crystal, or for one of the defect's own atoms from its reference", "rows": ["O1 -0.472 0.719 0.940 -1.64 -2.04", "O2 -0.660 -0.249 -1.052 -1.65 -2.13", "O3 1.316 -0.653 0.053 -0.92 +1.31", "O4 2.410 -1.553 -0.080 -0.86 +1.36", "Al5 -0.939 -1.050 0.601 +2.51 -0.44", "Al6 -1.045 1.526 -0.600 +2.51 -0.65", "Al7 1.246 0.382 1.535 +2.50 -1.06", "Al8 1.112 0.127 -1.568 +2.49 -0.77", "Al9 -1.099 -1.063 -2.717 +2.51 -0.53", "Al10 -1.038 1.439 2.800 +2.51 -0.47", "O11 -2.220 0.369 -2.500 -1.64 -2.12", "O12 0.722 1.846 2.435 -1.67 -1.01", "O13 0.732 -1.502 -2.282 -1.66 -0.92", "O14 -2.072 0.005 2.442 -1.65 -1.72", "Al15 1.324 -2.761 -0.937 +2.51 -0.51", "O16 2.024 1.590 0.164 -1.66 -1.31", "O17 -1.845 -2.503 2.255 -1.66 -1.13"]}, "primitive_cell_Å": ["-4.7596 0.0000 0.0000", "2.3798 -4.1219 0.0000", "-2.3798 1.3740 4.3321"], "supercell_matrix": [[-2, -3, -1], [0, 2, -1], [3, 0, -1]], "nearest_image_Å": 12.7}, "run_times": ["r²SCAN relaxation in VASP, with core levels and a triplet's single point (192 atoms): 766 s on 16 vCPUs (AMD EPYC).", "r²SCAN relaxation of the perfect cell in VASP, with core levels and Bader charges (190 atoms): 284 s on 16 vCPUs (AMD EPYC).", "r²SCAN single point in VASP, and its Bader charges in critic2, 2 runs (190 to 192 atoms): 226 to 299 s each on 16 vCPUs (AMD EPYC).", "r²SCAN single points without a core hole and with each, in VASP, from a semilocal warm-up, 3 runs (190 to 192 atoms): 305 to 710 s each on 16 vCPUs (AMD EPYC, Intel Xeon).", "HSE06 single point without a core hole, in VASP, from a semilocal warm-up, 2 runs (190 to 192 atoms): 979 to 1,185 s each on 16 vCPUs (AMD EPYC, Intel Xeon).", "HSE06 single point with a core hole, in VASP, from a semilocal warm-up, 5 runs (190 to 192 atoms): 1,044 to 1,680 s each on 16 vCPUs (AMD EPYC, Intel Xeon).", "PBEsol single points without a core hole and with each, in VASP, from a semilocal warm-up, 3 runs (190 to 192 atoms): 177 to 407 s each on 16 vCPUs (AMD EPYC).", "PBEsol single point without a core hole, in VASP, from a semilocal warm-up (190 atoms): 63 s on 16 vCPUs (Intel Xeon)."]}